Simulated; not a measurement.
{"formula": "SrCa7Co6Fe2O24", "space_group": "Amm2", "property": "Bader charges", "method": {"name": "r²SCAN+U (U = 2.3 eV on Co and 2.5 eV on Fe), with Bader's analysis of the density", "program": "our DFT code", "known_error": "In our tests on over 100 crystals, our DFT code's and VASP's mean charges of an element differed by 0.01 e in the median, and by about 0.3 e at most, in perchlorates, where our DFT code's match a calculation with all the electrons."}, "notes": ["Sites are numbered by element in the order of the structure's list, and are given only where an element's atoms differ by 0.05 e or more.", "A Bader charge is not an oxidation state: in a salt it's usually smaller, and in an alloy it also counts how the atoms share the space.", "Our own script averages the atoms' charges, and gives any maximum of the density on a bond between two like atoms of a non-metal or metalloid to those atoms.", "Electrons between the atoms, as in an electride, count as an atom's unless the density has a maximum there.", "The remaining notes are on the crystal's structure and ground state.", "r²SCAN+U can choose the wrong magnetic order, or give one to a crystal that really has none."], "caution": "The crystal's structure or ground state is in some doubt; see the notes after the results.", "values": {"mean_charges_e": {"Sr": 1.62, "Ca": 1.62, "Co": 1.76, "Fe": 1.97, "O": -1.14}, "charges_of_unlike_sites_e": {"O1": -1.16, "O2": -1.18, "O3": -1.15, "O4": -1.18, "O5": -1.12, "O6": -1.1, "O7": -1.15, "O8": -1.13, "O9": -1.15, "O10": -1.16}, "mean_basin_volumes_Å3": {"Sr": 14.5, "Ca": 11.3, "Co": 6.9, "Fe": 6.4, "O": 11.7}}, "structure": {"cell": {"a": 7.472, "b": 10.606, "c": 10.806}, "sites": [["Sr", "2a", 0, 0, -0.0032], ["Ca", "2a", 0, 0, 0.4987], ["Ca", "2b", 0.5, 0, -0.0016], ["Ca", "2b", 0.5, 0, 0.4962], ["Ca", "4d", 0, 0.2476, 0.2416], ["Ca", "4e", 0.5, 0.2445, 0.2534], ["Co", "4c", 0.2518, 0, 0.7469], ["Co", "8f", 0.2512, 0.2487, 0.4979], ["Fe", "4c", 0.2507, 0, 0.2493], ["O", "2a", 0, 0, 0.2847], ["O", "2a", 0, 0, 0.7682], ["O", "2b", 0.5, 0, 0.2117], ["O", "2b", 0.5, 0, 0.7172], ["O", "4d", 0, 0.2467, 0.4554], ["O", "4e", 0.5, 0.2505, 0.5399], ["O", "8f", 0.2941, 0.1217, 0.3718], ["O", "8f", 0.2115, 0.1293, 0.6133], ["O", "8f", 0.2882, 0.1294, 0.8823], ["O", "8f", 0.2145, 0.1259, 0.1305]], "relaxed_in": "r²SCAN+U (U = 2.3 eV on Co and 2.5 eV on Fe)", "starting_structure": "a calculated one from the Materials Project"}, "ground_state": {"method": "r²SCAN+U", "program": "our DFT code", "energy_above_hull_meV_per_atom": 94, "magnetic_order": "ferrimagnetic", "kind_of_order_is_decided_in_this_method": false}, "notes_on_the_results": {"notes": ["The remaining notes are on the crystal's structure and ground state.", "The crystal's relaxation moved far from the starting structure.", "In its magnetic order, a distortion shifts atoms by up to 0.02 Å, which is averaged out in the structure that is given.", "The crystal comes out as a metal with its U, which suits insulators: a U favours moments, and an order of charges or orbitals that would open a gap can be missed."]}, "run_times": {"this_property": ["Our DFT code, r²SCAN+U single point with Bader charges (40 atoms, 200 k-points, spin-polarised): 7.2 min on 16 vCPUs (Intel Xeon)."]}}